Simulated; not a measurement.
{"subject": "Segregation of Ni to the coincidence interface of Ir(111) with O-terminated α-quartz SiO2(0001)", "series": ["Guests at the coincidence interface of Ir(111) with O-terminated α-quartz SiO2(0001), in which the guest changes", "Ni at the interfaces of Ir (fcc), in which the other material or the faces that meet changes"], "method": "Plane-wave PAW r²SCAN, at a cutoff of 570 eV, with no spin–orbit coupling, zero-point energy or entropy. The periodic cell has 146 sites and one guest for every 0.83 nm² of the interface, 9.8 Å from its images. Its size is fixed, and its second interface, whose atoms are held, is 12.7 Å away across the Ir. The learned potential PET-MAD proposed forms at the interface from 41 starts, and from more in a second search. r²SCAN relaxed 9 of those forms, mostly the likeliest to be lowest. The perfect crystal, in a cell of 108 sites, was searched likewise. The starts had the guest both on sites and in holes, and an atom that it replaces goes to the perfect crystal. A guest beside a vacancy wasn't tried, and a large one may lie lower there. Nor was it tried on the sites of the SiO2 or inside that, where it may lie lower. Relaxations ran to 0.015 eV/Å, looser than the program's default, on 6 k-points with a Gaussian smearing of 0.25 eV. Each energy is a single point on 31 k-points, at a smearing of 0.15 eV, with a search for lower electronic states, extrapolated to no smearing. In those the program solves a few k-points and interpolates to the rest, which isn't its default, and the search's trials take a coarser mesh. The other cells' meshes are about as dense. The other methods are such single points on r²SCAN's lowest structures, scaled to their own volume of Ir: PBEsol (510 eV, lengths × 0.9959) and RPBE (510 eV, lengths × 1.011). Neighbours are an element's atoms up to 1.25 times as far as its nearest. A segregation energy is a form's energy less that of the guest's lowest form in the perfect crystal, so a negative one means that the interface binds it. Whether the guest would dissolve or precipitate isn't tested.", "known_errors": "In our tests on 6 cases at interfaces, twice the area moved the lowest segregation energy by 0.04 eV on average (8% of the mean size, and at most 0.11 eV), and the change in the work of separation by 0.07 eV on average (8% of the mean size, and at most 0.18 eV). Harder searches on other potentials found a form over 0.05 eV lower, in the bulk or at the interface, in none of 20 random cases, and on the faces in 4 of 20. None of those tests had a compound wire or SiO2. ", "lab_check": "Too few measurements could be compared to pass or fail our segregation energies at interfaces. Against the only one, a loosely measured enthalpy at Al's interface with Al₂O₃, r²SCAN bound the guest too weakly, by 57% of the measured size.", "clean_interface": {"method": "r²SCAN", "surface_cells_of_wire_and_partner": [13, 4], "angle_between_their_shortest_lattice_vectors_deg": 13.9, "wire_strain_percent": 0, "partner_principal_strains_percent": [-0.4, -0.4], "wire_thickness_A": 12.7, "partner_thickness_A": 11.1, "wire_atoms_in_a_full_layer": 13, "wire_atoms_added_at_the_interface": 0, "wires_outer_layers": [{"atoms": 13, "spacing_from_the_partners_first_layer_A": 1.86}], "pairs_across_the_interface": {"Ir-O": {"shortest_A": 1.94, "within_2.48_A": {"pairs_per_nm2": 14.4, "mean_A": 2.1}}, "Ir-Si": {"shortest_A": 3.01, "within_3.02_A": {"pairs_per_nm2": 1.2, "mean_A": 3.01}}}, "work_of_parting_one_layer_within_the_wire_J_m2": 5.17, "bonds_that_the_partners_bare_face_formed_A": {"O-O": [1.6, 1.61, 1.61, 1.61]}, "partner": "Every layer of it has distorted, by 0.25 to 0.74 Å.", "found_by": "learned potentials' searches over translations and the number of the wire's atoms, with the lowest forms relaxed in r²SCAN. The orientation and termination were chosen, and the interface was kept sharp."}, "doubts": ["Some of these results are doubtful; see the notes after them."], "in_the_perfect_crystal": [{"form": "in place of Ir", "r²SCAN": {"site_without_the_guest": {"neighbours": "12 Ir at a mean 2.72 Å", "Voronoi_volume_A3": 14.2}, "guest_to_neighbours_A": {"Ir": [2.7, 2.7, 2.7, 2.7, 2.7, 2.7, 2.7, 2.7, 2.7, 2.7, 2.7, 2.7]}, "guest_Voronoi_volume_A3": 14.0, "largest_move_of_the_host_A": 0.02, "guest_Bader_charge_e": 0.38, "guest_Hirshfeld_moment_muB": 0.62}, "PBEsol": {"guest_Hirshfeld_moment_muB": 0.0}, "RPBE": {"guest_Hirshfeld_moment_muB": 0.0}}], "at_the_interface": [{"form": "interstitial, 1.1 Å from the plane, towards the SiO2", "such_places_per_nm2": 1.2, "r²SCAN": {"nearest_site_of_the_clean_cell_A": 1.33, "guest_to_neighbours_A": {"O": [1.86, 1.86, 2.03], "Ir": [2.42, 2.56]}, "guest_Voronoi_volume_A3": 10.7, "largest_move_of_the_host_A": 0.77, "guest_Bader_charge_e": 0.89, "guest_Hirshfeld_moment_muB": 0.0, "segregation_energy_eV": -1.31}, "PBEsol": {"guest_Hirshfeld_moment_muB": 0.0}, "RPBE": {"guest_Hirshfeld_moment_muB": 0.0}}, {"form": "interstitial, 1.1 Å from the plane, towards the SiO2", "such_places_per_nm2": 1.2, "r²SCAN": {"nearest_site_of_the_clean_cell_A": 1.41, "guest_to_neighbours_A": {"O": [1.85, 1.86, 2.05], "Ir": [2.42, 2.57]}, "guest_Voronoi_volume_A3": 11.2, "largest_move_of_the_host_A": 0.73, "guest_Bader_charge_e": 0.88, "guest_Hirshfeld_moment_muB": 0.0, "segregation_energy_eV": -1.06}}, {"form": "in place of Ir, 1.0 Å from the plane (the roomiest site)", "such_places_per_nm2": 1.2, "r²SCAN": {"site_without_the_guest": {"neighbours": "9 Ir at a mean 2.69 Å, 5 O at a mean 3.34 Å and 2 Si at a mean 3.95 Å", "Voronoi_volume_A3": 16.3}, "guest_to_neighbours_A": {"Ir": [2.61, 2.64, 2.67, 2.68, 2.68, 2.7, 2.7, 2.75, 2.78], "O": [3.02, 3.32, 3.36, 3.37, 3.4], "Si": [3.48]}, "guest_Voronoi_volume_A3": 16.1, "largest_move_of_the_host_A": 0.05, "guest_Bader_charge_e": 0.44, "guest_Hirshfeld_moment_muB": 0.95, "segregation_energy_eV": -0.62}}, {"form": "in place of Ir, 1.0 Å from the plane", "such_places_per_nm2": 1.2, "r²SCAN": {"site_without_the_guest": {"neighbours": "1 O at a mean 2.06 Å and 9 Ir at a mean 2.70 Å", "Voronoi_volume_A3": 13.9}, "guest_to_neighbours_A": {"O": [1.96], "Ir": [2.6, 2.62, 2.64, 2.66, 2.66, 2.69, 2.72, 2.8, 2.82]}, "guest_Voronoi_volume_A3": 13.5, "largest_move_of_the_host_A": 0.18, "guest_Bader_charge_e": 0.53, "guest_Hirshfeld_moment_muB": 0.8, "segregation_energy_eV": -0.6}}, {"form": "in place of Ir, 1.0 Å from the plane", "such_places_per_nm2": 1.2, "r²SCAN": {"site_without_the_guest": {"neighbours": "2 O at a mean 2.54 Å and 9 Ir at a mean 2.70 Å", "Voronoi_volume_A3": 14.3}, "guest_to_neighbours_A": {"O": [2.41, 2.63], "Ir": [2.61, 2.65, 2.69, 2.7, 2.72, 2.72, 2.73, 2.74, 2.75]}, "guest_Voronoi_volume_A3": 14.4, "largest_move_of_the_host_A": 0.35, "guest_Bader_charge_e": 0.57, "guest_Hirshfeld_moment_muB": 0.96, "segregation_energy_eV": -0.59}}, {"form": "in place of Ir, 0.9 Å from the plane", "such_places_per_nm2": 1.2, "r²SCAN": {"site_without_the_guest": {"neighbours": "1 O at a mean 2.15 Å and 9 Ir at a mean 2.71 Å", "Voronoi_volume_A3": 14.3}, "guest_to_neighbours_A": {"O": [2.04], "Ir": [2.65, 2.68, 2.68, 2.68, 2.68, 2.69, 2.77, 2.78, 2.8]}, "guest_Voronoi_volume_A3": 13.9, "largest_move_of_the_host_A": 0.1, "guest_Bader_charge_e": 0.57, "guest_Hirshfeld_moment_muB": 0.92, "segregation_energy_eV": -0.57}}], "lowest_form": {"segregation_energy_eV": {"r²SCAN": -1.31, "PBEsol": -0.88, "RPBE": -0.78}, "agreement": "The methods agree on the sign. In r²SCAN, PBEsol and RPBE the interface binds the guest. They span 0.53 eV, or 40% of the largest."}, "cohesion": {"method": "The cell is parted between its two materials by 13 Å of vacuum, with a dipole correction, and relaxed. The change in the work of separation is the guest's energy on the faces less that in its lowest form at the interface (Rice and Wang's measure), so a positive one strengthens it and a negative one embrittles it. This is ideal brittle parting, with no plasticity, and it matters only as far as the guest gathers there. r²SCAN relaxed 3 of the potential's forms on the faces. The two materials stay joined at the cell's second interface.", "lab_check": "This sort missed its lab check, of the sign of a guest's effect on adhesion. With the guest in the lowest form that counted on either face, r²SCAN (in some cases r²SCAN+rVV10) had the right sign in 12 of 13 cases where it lowers a measured adhesion, and in 6 of 11 where it raises one (3 of 11 before we found values on oxides' faces unsound, and stopped counting them). With the guest kept on the wire's face those were 9 of 13 and 9 of 11. Most of the measurements are loose, and a bare face can be far more reactive than a real one.", "doubts": ["The bare oxygen-rich face is far more reactive than a real one, and the lowest way of pairing its oxygens wasn't searched for.", "Some of these results are doubtful; see the notes after them."], "with_the_guest_on_the_face_of_the_wire": {"form": "in place of Ir, 2.2 Å beneath the outermost plane of the face of Ir", "r²SCAN": {"site_without_the_guest": {"neighbours": "12 Ir at a mean 2.71 Å", "Voronoi_volume_A3": 14.0}, "guest_to_neighbours_A": {"Ir": [2.64, 2.64, 2.64, 2.68, 2.68, 2.69, 2.71, 2.71, 2.71, 2.71, 2.71, 2.71]}, "guest_Voronoi_volume_A3": 13.7, "largest_move_of_the_host_A": 0.06, "guest_Bader_charge_e": 0.46, "guest_Hirshfeld_moment_muB": 0.86, "change_in_work_function_eV": -0.04, "segregation_energy_eV": -0.32}, "PBEsol": {"guest_Hirshfeld_moment_muB": 0.0}, "RPBE": {"guest_Hirshfeld_moment_muB": 0.0}, "change_in_work_of_separation_eV_per_guest": {"r²SCAN": 0.99, "PBEsol": 0.66, "RPBE": 0.55}, "at_this_coverage": {"r²SCAN": {"J_m2": 0.19, "percent_of_the_clean_work": 5.5}}, "agreement": "The methods agree on the sign. In r²SCAN, PBEsol and RPBE it raises the work of this parting, which may not be the easiest. They span 0.44 eV, or 44% of the largest."}, "with_the_guest_on_the_face_of_the_other_material": "No value is given. That parting may be the easier one.", "notes_on_the_results": {"doubts": ["So its faces are metastable, and the value of a guest that disturbs them is unsure by up to about 3.6 eV."]}}, "structure": {"about": "The lowest form at the interface, relaxed in r²SCAN, in Å, from the guest outwards. The interface is normal to z.", "cell": [[9.515, 2.354, 0.0], [-6.797, 7.063, 0.0], [0.9, 0.048, 23.887]], "atoms": "Ni 0.00 0.00 0.00; O 1.44 1.16 0.12; O -1.46 -1.16 0.03; O 0.66 -1.42 1.30; Ir -0.62 1.01 -2.11; O -0.57 1.72 1.66; Ir 0.77 -1.29 -2.07; Si -0.69 -2.34 0.92; Si 0.69 2.44 0.89; Ir 2.07 1.08 -1.99; Ir -1.94 -1.34 -2.00; Si 1.83 -1.19 2.44; O -3.21 1.01 -0.10; O 0.18 3.54 -0.16; O 1.51 0.13 3.32; O -0.55 -3.66 0.04; Si -1.80 1.82 2.73; O 3.23 -0.97 1.68; O -1.31 -2.64 2.37; O -2.05 0.33 3.30; Ir -3.31 1.01 -2.04; Ir 0.72 3.41 -2.07; O 1.62 3.19 1.96; Ir -0.58 -3.68 -1.97; Ir 3.47 -1.34 -2.09; Ir -0.60 -0.56 -4.25; O 2.28 -3.72 0.00; O 4.31 0.92 -0.06; Ir -1.96 3.35 -2.12; O -3.12 2.43 2.06; Si 4.44 -0.50 0.70; O 1.75 -2.48 3.39; Si -4.08 2.02 0.81; Ir 0.77 1.82 -4.22; Ir 2.13 -3.68 -1.98; Ir 2.14 -0.54 -4.19; Si -2.83 -2.93 2.83; O 4.68 -1.69 -0.42; Ir -1.98 1.80 -4.22; Si 2.31 1.13 4.32; O -1.46 2.79 3.97; Ir 0.76 -2.92 -4.16; O 3.33 2.04 3.46; Ir 4.77 1.04 -2.00; Si -2.71 -0.49 4.53; Ir -3.32 -0.56 -4.15; Ir -1.96 -2.91 -4.14; O -3.30 -1.88 3.95; O 1.21 1.98 5.14; O -5.35 1.20 1.40; Ir 3.47 1.80 -4.19; Si 1.09 -3.58 4.38; O -1.58 -0.84 5.62; Ir -0.60 4.17 -4.25; O 5.80 -0.42 1.52; O -0.09 -2.99 5.32; Ir 3.46 -2.91 -4.23; O 3.20 0.32 5.37; Ir 4.85 -0.54 -4.24; Ir 0.78 0.23 -6.44; Ir -6.07 1.03 -2.07; O -3.93 0.33 5.19; Ir -4.68 1.81 -4.20; Ir 6.14 -1.30 -2.05; Ir -1.93 0.23 -6.42; Si -0.76 -1.99 6.39; Ir -0.57 -2.12 -6.42; O 4.39 -1.97 4.97; Ir -0.57 2.59 -6.42; Si -6.43 1.02 2.58; Si 0.79 2.96 6.37; Ir 2.14 -2.11 -6.41; O -0.16 4.14 5.81; O -2.40 1.82 6.58; Ir 2.15 2.58 -6.42; O 0.43 -1.27 7.18; Ir 3.51 0.24 -6.40; Si 3.99 -0.87 6.08; Si -3.94 1.67 6.12; O -4.47 2.91 5.25; Ir -3.28 -2.12 -6.40; O 6.51 -2.07 3.37; O -6.40 2.31 3.54; Ir -3.30 2.59 -6.43; Si 5.69 -2.81 4.53; O -0.02 2.22 7.54; Ir -4.65 0.23 -6.42; O 3.02 -1.50 7.20; O -1.72 -2.77 7.44; O 2.11 3.67 6.94; Si -1.54 1.78 7.94; Si 1.72 -1.14 8.09; Ir 4.87 -2.12 -6.44; O 5.30 -0.28 6.81; Ir -7.39 1.82 -4.19; Ir -0.55 1.00 -8.64; Ir 0.81 -1.35 -8.64; O -1.33 0.38 8.77; Ir -1.90 -1.35 -8.66; Ir 2.17 1.01 -8.66; O -4.86 1.54 7.42; O 1.73 0.26 8.87; Ir -6.00 2.59 -6.44; Ir -3.26 1.01 -8.65; Ir 0.81 3.38 -8.64; Ir -0.54 -3.70 -8.62; Ir 3.53 -1.34 -8.66; Ir -1.91 3.36 -8.64; O -2.35 2.79 8.92; Ir 2.18 -3.70 -8.65; O 1.75 -2.30 9.26; O 3.25 2.37 8.97; Ir -4.61 -1.35 -8.62; O -3.50 -1.74 9.20; Ir 7.60 -2.12 -6.40; Si 6.29 -0.56 8.04; Si -6.31 1.37 8.10; Ir -5.98 1.01 -8.64; Ir 6.25 -1.35 -8.65; Ir -1.00 0.29 10.75; O 6.01 -1.97 8.80; Ir -0.53 -0.54 -10.91; Ir 1.74 0.29 10.84; Ir 0.82 1.78 -10.85; Ir 0.41 -2.09 10.89; Ir 2.21 -0.55 -10.91; Ir -1.89 1.80 -10.87; Ir 0.84 -2.91 -10.80; Ir 0.41 2.63 10.90; Ir -2.31 -2.08 10.88; Ir -3.21 -0.55 -10.84; Ir -2.33 2.65 10.85; Ir -1.88 -2.90 -10.89; Ir 3.08 -2.11 10.88; Ir -3.68 0.28 10.92; Ir 3.57 1.79 -10.82; O -6.55 2.63 9.14; Ir 3.13 2.55 10.91; Ir -0.51 4.17 -10.89; Ir -0.93 -4.48 10.84; Ir 4.54 0.24 10.87; Ir 3.57 -2.90 -10.91; Ir 4.92 -0.57 -10.83; Ir -4.59 1.81 -10.90; Ir -5.09 2.55 10.90; Ir 5.88 -2.09 10.80; Ir -7.33 1.77 -10.82"}, "notes_on_the_results": {"doubts": ["A form that counts at the interface moves three or more of the host's atoms by over 0.6 Å in this narrow cell, so its energy may depend on the coverage. "]}, "run_times": ["relaxations with the learned potential PET-MAD, which propose the guest's sites, 3 runs (108 to 146 atoms): 99 to 821 s each on 16 vCPUs (AMD EPYC).", "r²SCAN relaxation (108 atoms): 135 s on 8 vCPUs (AMD EPYC).", "r²SCAN relaxation, 10 runs (108 to 147 atoms): 17 to 47 s each on one H100.", "r²SCAN single point, with a search for lower electronic states, in the DFT code (108 atoms): 302 s on 16 vCPUs (AMD EPYC).", "r²SCAN single point, with a search for lower electronic states, in the DFT code, 4 runs (108 to 147 atoms): 31 to 66 s each on one H100.", "PBEsol stresses of the perfect crystal, for its lattice, in the DFT code (1 atoms): 5 s on 16 vCPUs (AMD EPYC).", "PBEsol single point, with a search for lower electronic states, in the DFT code (108 atoms): 239 s on 16 vCPUs (AMD EPYC).", "PBEsol single point, with a search for lower electronic states, in the DFT code, 3 runs (108 to 146 atoms): 22 to 30 s each on one H200.", "RPBE stresses of the perfect crystal, for its lattice, in the DFT code (1 atoms): 5 s on 16 vCPUs (AMD EPYC).", "RPBE single point, with a search for lower electronic states, in the DFT code (108 atoms): 816 s on 16 vCPUs (Intel Xeon).", "RPBE single point, with a search for lower electronic states, in the DFT code, 6 runs (108 to 147 atoms): 26 to 45 s each on one H100.", "r²SCAN relaxation, 10 runs (145 to 147 atoms): 702 to 4,480 s each on 16 vCPUs (AMD EPYC, Intel Xeon).", "r²SCAN single point, with a search for lower electronic states, in the DFT code, 2 runs (146 atoms): 61 to 72 s each on one H200.", "r²SCAN single point, with a search for lower electronic states, in the DFT code, 5 runs (146 to 147 atoms): 326 to 902 s each on 32 vCPUs (AMD EPYC, Intel Xeon).", "PBEsol single point, with a search for lower electronic states, in the DFT code, 3 runs (146 to 147 atoms): 23 to 46 s each on one H100.", "r²SCAN relaxation (146 atoms): 22 s on one H200."]}